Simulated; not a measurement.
{"formula": "C22H30MnN12O8", "space_group": "P-1", "property": "magnetocrystalline anisotropy and orbital moments", "method": {"name": "r²SCAN with spin–orbit coupling, in the projected form, by second variation", "program": "dft", "known_error": "On insulators with first-row d³ or high-spin d⁵ ions in our tests, it missed the measured anisotropy by up to 0.35 meV per magnetic atom. On eight of those in the DFT code, second variation missed by up to 0.13 meV, which was half of that crystal's measured value, and gave the wrong sign for one with a tiny anisotropy. r²SCAN has no unique form for spins that can tilt. On 60 random magnets with small cells, in the DFT code but with older PAW data and coarser k-meshes, the spin–orbit part in its multicollinear form, which we trust less, differed from the projected form's by a median of 21%, and had the other sign for 6. In the projected form, second variation came within 10% of self-consistent runs for 56 of the 58 of those that had both."}, "notes": ["These values belong to the calculated collinear order, which may well not be the real one, and another order would have others.", "The anisotropy is for 0 K, and includes the dipolar energy.", "The remaining notes are on the crystal's structure and ground state.", "Without a U, the gap in r²SCAN+rVV10 of a compound with moments on an open d shell can be several times too narrow.", "r²SCAN+rVV10 can choose the wrong magnetic order, or give one to a crystal that really has none."], "caution": "Some of these results are doubtful; see the notes after them.", "values": {"anisotropy_constant_MJ_per_m3": 0.0031, "anisotropy_energy_meV_per_magnetic_atom": 0.013, "easy_axis": "[1 0.25 0.48]", "hard_axis": "[−0.15 1 −0.76]", "direction_is_clear_of_the_known_error": false, "spin_magnetisation_T": 0.09}, "structure": {"cell": {"a": 8.341, "b": 8.873, "c": 9.618, "alpha": 83.92, "beta": 85.41, "gamma": 68.37}, "sites": [["Mn", "1a", 0, 0, 0], ["C", "2i", 0.0587, 0.3573, 0.6355], ["C", "2i", 0.1435, 0.628, 0.9563], ["C", "2i", 0.1903, 0.1997, 0.4332], ["C", "2i", 0.2304, 0.4618, 0.9793], ["C", "2i", 0.287, 0.6805, 0.1287], ["C", "2i", 0.3352, 0.735, 0.4911], ["C", "2i", 0.3508, 0.4049, 0.0824], ["C", "2i", 0.3573, 0.3133, 0.5702], ["C", "2i", 0.3485, 0.1294, 0.3549], ["C", "2i", 0.3797, 0.5161, 0.1587], ["C", "2i", 0.5027, 0.8478, 0.6157], ["O", "2i", 0.031, 0.9898, 0.7709], ["O", "2i", 0.0514, 0.1872, 0.414], ["O", "2i", 0.2162, 0.0774, 0.0069], ["O", "2i", 0.3555, 0.3937, 0.666], ["N", "2i", 0.1701, 0.7362, 0.0297], ["N", "2i", 0.207, 0.2888, 0.5393], ["N", "2i", 0.3747, 0.9287, 0.7029], ["N", "2i", 0.3894, 0.0328, 0.2474], ["N", "2i", 0.4457, 1, 0.7851], ["N", "2i", 0.4965, 0.7555, 0.5135], ["H", "2i", 0.0137, 0.0681, 0.2879], ["H", "2i", 0.0539, 0.6487, 0.4094], ["H", "2i", 0.0425, 0.4821, 0.6501], ["H", "2i", 0.0485, 0.6778, 0.8766], ["H", "2i", 0.0796, 0.2856, 0.7365], ["H", "2i", 0.1532, 0.9647, 0.738], ["H", "2i", 0.2067, 0.379, 0.9162], ["H", "2i", 0.2422, 0.8476, 0.4443], ["H", "2i", 0.2749, 0.053, 0.0964], ["H", "2i", 0.308, 0.0569, 0.9313], ["H", "2i", 0.3073, 0.7717, 0.1845], ["H", "2i", 0.2814, 0.7011, 0.591], ["H", "2i", 0.3635, 0.6387, 0.4218], ["H", "2i", 0.4243, 0.2759, 0.0997], ["H", "2i", 0.4768, 0.4788, 0.2365]], "relaxed_in": "r²SCAN+rVV10", "starting_structure": "a measured one from the Crystallography Open Database"}, "ground_state": {"method": "r²SCAN+rVV10", "program": "dft", "energy_above_hull_meV_per_atom": 190, "magnetic_order": "ferromagnetic", "kind_of_order_is_decided_in_this_method": false}, "notes_on_the_results": {"notes": ["Spin–orbit coupling is added to the collinear state by second variation. In r²SCAN the spin moments within atomic spheres are Mn 4.24 μB. Without spin–orbit coupling, and on a rough k-mesh, the gap is about 1.9 eV.", "The easiest direction comes out as [1 0.25 0.48]. Spins along [1 −0.82 −0.70] cost 0.0128 meV per magnetic atom more, and along [−0.15 1 −0.76], the hardest, 0.0197. The barrier between the first two is K = 0.0031 MJ/m³. K is less than semilocal functionals usually miss by in an insulator, so which direction is easier isn't settled.", "In meV per magnetic atom, the energy along [1 −0.82 −0.70] less that along [1 0.25 0.48] is made of +0.0079 from spin–orbit coupling in second variation and +0.0049 from the dipolar fields between the atoms (without a sample's shape). Half the change in each element's spin–orbit energy is Mn +0.0118, C −0.0005, O −0.0008, N −0.0025, H +0.0000. That splits what two elements cause together equally between them, and would add up to the first part if second order were exact.", "Orbital moments projected on orthogonalised (Löwdin) atomic orbitals are all under 0.002 μB.", "The anisotropy field 2|K|/M would be 0.088 T and the hardness 0.71, but no field, magnetic hardness or energy product is given as a value, since K's sign isn't settled.", "The dipolar part is summed over the spin density of the run without spin–orbit coupling. It leaves out each atom's field on itself, taking an atom to be all the points that lie nearest to it. With touching spheres as the atoms, it would be +0.0011 meV per magnetic atom, in place of +0.0049.", "In its projected form, r²SCAN sees the spin density only along the direction that is being tested, so a tilt of the spins away from that direction has no exchange field.", "The finest k-mesh has 144 points, with a smearing of 0.05 eV. The directions are compared by their free energies at that smearing. The PAW data and the cutoff, of 594 eV, are the defaults of the DFT code.", "The remaining notes are on the crystal's structure and ground state.", "Its volume ends 8% smaller and its cell's c ends 6% shorter than in the measured structure from which it began. The calculation leaves out thermal and zero-point expansion.", "The magnetic order is undecided, since the lowest states are too close to rank with confidence. The spins lie 8.3 Å or more apart and hardly couple, so they would be paramagnetic at all but the lowest temperatures."]}, "run_times": {"this_property": ["r²SCAN single point (73 atoms, 18 k-points, spin-polarised): 20 s on 8 vCPUs (Intel Xeon).", "NumPy and SciPy, dipolar sum over the spin density: 69 s on 8 vCPUs (Intel Xeon).", "r²SCAN single point with force-theorem magnetic anisotropy, continued from the converged state, 2 runs (73 atoms, 18 k-points, spin-polarised): 93 s and 6.0 min (144-point k-mesh for the non-self-consistent bands) on 8 vCPUs (Intel Xeon).", "Together these used 72 vCPU-minutes."]}}